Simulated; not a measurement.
{"formula": "Cu2InBSe4", "space_group": "I-4", "property": "large polarons", "method": {"name": "r²SCAN, by Fröhlich's model and Feynman's solution of it, from the band masses, the Born charges and the vibrations at Γ", "program": "dft", "known_error": "In our tests on six simple semiconductors and halides, the electrons' coupling lay within 20% of the value that follows from measurements in five (listed by Devreese, arXiv:cond-mat/0004497) and was half of it in CuCl (whose measured phonon we took from memory), and holes, edges of d or f bands and compounds of Pb, Bi or Po weren't tested."}, "notes": ["Spin–orbit coupling is left out. Where an edge is made of the levels of In or Se, other than s levels, it can change that carrier's mass severalfold, and the other values change with the mass.", "Masses are in electron masses, at the polar phonons' energy from each band edge, and α is the Fröhlich coupling. The model leaves out short-range forces, which can trap a carrier whatever its α.", "Here k is in the reciprocal vectors of the cell that is given.", "The remaining notes are on the crystal's structure and ground state.", "r²SCAN puts Cu's and Ag's filled d levels too high, so such a compound's gap is typically 0.6 to 1.1 eV too narrow, and can close."], "caution": "Some of these results are doubtful; see the notes after them.", "values": {"electron_frohlich_coupling": 0.18, "electron_polaron_binding_meV": 4.8, "electron_polaron_mass_m_e": 0.12, "hole_frohlich_coupling": 0.568, "hole_polaron_binding_meV": 15, "hole_polaron_mass_m_e": 1.1, "mean_longitudinal_polar_phonon_meV": 26}, "structure": {"cell": {"a": 5.515, "c": 10.827}, "sites": [["Cu", "2a", 0, 0, 0], ["Cu", "2c", 0, 0.5, 0.25], ["In", "2b", 0, 0, 0.5], ["B", "2d", 0, 0.5, 0.75], ["Se", "8g", 0.2059, 0.2615, 0.8579]], "relaxed_in": "r²SCAN", "starting_structure": "a calculated one from the Open Quantum Materials Database"}, "ground_state": {"method": "r²SCAN", "program": "dft", "energy_above_hull_meV_per_atom": 51, "magnetic_order": "none"}, "notes_on_the_results": {"notes": ["ε∞ is 9.33 and ε₀ is 11.8, and 1/ε∞ − 1/ε₀, as a mean over directions, is 0.0224. The longitudinal polar modes that screen most lie between 13 and 66 meV. One mean stands for them only roughly.", "Electrons, at Γ: the conductivity mass is 0.12, and α uses ⟨√m⟩² = 0.12. Summed over the polar modes, α is 0.18, and with a mean phonon of 26 meV the length √(ħ/2mω) is 35.2 Å. The polaron is bound by 4.8 meV, and its mass is 0.12.", "Holes, at Γ: the conductivity mass is 1.0, and α uses ⟨√m⟩² = 1.2, over 3 bands. Summed over the polar modes, α is 0.57, and with a mean phonon of 26 meV the length √(ħ/2mω) is 11.2 Å. The polaron is bound by 15.1 meV, and its mass is 1.1. With the band's anisotropy, the coupling adds to the polaron's mass, to first order, as α = 0.70 would in a round band. By direction and band, the masses run from about 0.12 to 14 or more, so one mass stands for them only roughly. Another valley at a point near k = (0.01, 0.54, 0), 0.09 eV further from the gap, is left out.", "Each band within 0.12 eV of an edge is calculated out to 0.4 Å⁻¹ from it, and interpolated smoothly between the calculated directions. The conductivity mass is from the carriers' mean squared speed in those bands, by Boltzmann's weights. Their kT is set to two fifths of the phonons' energy, so that a parabolic band's current would be carried at that energy.", "For the coupling and the range of masses, a band is taken as a parabola in each direction, which understates α and the polaron's mass where it flattens further out. Where it doesn't reach the phonons' energy, the parabola is fitted where it comes nearest to that, and is rough. In the coupling, a split-off band counts by its Boltzmann factor at 300 K, or is left out if it's over 0.04 eV away and flat in some direction. A polaron's mass is the conductivity mass times the factor that Feynman's whole solution gives for the ellipsoid that best fits its band.", "With so narrow a calculated gap, ε∞ and a light band's mass can be far off, and the polarons' values with them."]}, "run_times": {"this_property": ["r²SCAN DFPT Γ-point phonons, permittivity and Born charges with their ground state (8 atoms, 128 k-points, 432-point k-mesh for the density and further k-points of its own for the field's response): 2.2 min on 16 vCPUs (AMD EPYC).", "r²SCAN single point with band energies, 5 runs (8 atoms, 128 k-points): from 11 s (bands at 10 k-points) to 1.7 min (bands at 169 k-points) on 4 vCPUs, summing to 2.6 min.", "Together these used 45 vCPU-minutes."]}}